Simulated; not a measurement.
{"property": "capture of carriers at a defect's level", "host": "β-Si₃N₄", "formula": "Si3N4", "space_group": "P6_3/m", "defect": "Mg on a site of Si next to a vacancy of N", "symbol": "Mg_Si–v_N", "level": "(-2/-3)", "lies_on": "site 2 of N's 2 kinds (3 Si at a mean 1.74 Å in the crystal)", "series": ["Capture at the levels of Mg_Si–v_N in β-Si₃N₄", "Capture at the (-2/-3) level of Mg_Si in β-Si₃N₄, alone and with a neighbouring defect", "Capture at the (-2/-3) level of v_N in β-Si₃N₄, alone and with a neighbouring defect"], "method": "Every value is calculated by DFT, and not measured, in our plane-wave PAW DFT code. Each is under its method's name: the screened hybrid HSE06; DD-r²SCAN, which is r²SCAN with a share of 1/ε∞ = 0.248 of unscreened exact exchange; the middle-range hybrid HISS; or plain r²SCAN, whose gap is too narrow. The cell has 168 sites, on r²SCAN's lattice, with one mean-value k-point and smooth cutoffs centred on 480 eV (HSE06 and HISS) and 510 eV (DD-r²SCAN and r²SCAN). Each charge's start came from a search of many sites, shapes and spins in r²SCAN and HSE06, on an earlier build. HSE06 relaxed those starts. To find two states that a downhill path joins, one charge's structure is then given the other charge and relaxed. Each method relaxed both states at those spins, and followed each along the line through the minima, with closed shells kept unpolarised. Lower electronic states were searched for at both minima's structures, and not at the other points. The points take a looser SCF tolerance than the default, which moved a test's energy by under 0.2 meV. Where the carrier leaves its orbital on the defect, the difference of the two curves is extended as a straight line. Levels have Kumagai and Oba's correction (Phys. Rev. B 89, 195205), and count from that method's own band edges. The ions beyond the cell are added, as a second vibration that a point charge displaces, to the relaxation energies, Huang–Rhys factors, light, barriers and cross-sections. Cross-sections follow Alkauskas, Yan and Van de Walle (Phys. Rev. B 90, 075202), on each method's anharmonic curves. All take HSE06's electron–phonon coupling with the bands within 26 meV of the edge, uncorrected for the cell's charge, and a point charge's Sommerfeld factor at HSE06's harmonic mean mass. That analysis is by our own code. There is no spin–orbit coupling, dispersion term, vibrational entropy or narrowing of the gap by vibrations.", "lab_check": {"result": "This kind missed most of the marks that were set before it was compared with measurements. Only its levels passed. The figures are HSE06's, mostly for Si, Ge and GaN, and no gate oxide or silicon nitride was checked.", "levels": "Passed in HSE06 and DD-r²SCAN, and missed in the other two. 55 of 57 were found, and missed by 0.13 eV on average (10% of the gap), and by up to 0.67. DD-r²SCAN's missed by 0.13, HISS's by 0.18 and r²SCAN's by 0.28. Differences within a host missed by 0.14 eV, which is 90% of their mean size, though those over 0.2 eV had the right sign in 93% of pairs. The only three in oxides (Ga₂O₃ and ZnO) were all about 0.4 eV too shallow (34 to 71% of their depth). HSE06's gaps of GaN and AlN are 8% too narrow, and the other hybrids' 5 to 16% too wide. Oxides' gaps may be further off.", "relaxation_energies": "Missed. 20 were too large by 0.17 eV on average (53% of the measured mean), as an offset and not a factor, and the other hybrids' were larger still. In GaN about 0.07 eV of that comes from how the measured ones are defined. Changes within a host were good to 28%, and those over 0.1 eV had the right sign in 96% of pairs. Ten phonon energies were 37% too low, largely as they leave out the ions beyond the cell.", "light": "Missed. All 16 energies were too low, by 0.45 eV on average (17%; DD-r²SCAN's missed by 12% and HISS's by 11%) and by up to 1.3 in ZnO, though changes over 0.2 eV within a host all had the right sign. Ten widths in GaN were within 11% on average, but their order was unreliable.", "cross_sections": "Missed badly. 30 of 44 got a value. The 16 that release under three times their relaxation energy were off by a median factor of 10, and by up to 10⁵. The other 14 were off by a median factor of about 6,000, and by up to 10¹⁰ or more, nearly all too low, as were all 7 at attractive centres.", "barriers": "Missed. The cross-sections' own had a value for only 11, which missed by 0.02 eV on average, or as much as their size. Of the 16 classical barriers on the curves, 8 were under 0.1 eV, and the rest were 0.12 to 2.3 eV. So a high barrier or a small cross-section here doesn't show that the real capture is slow."}, "known_error": "A random sample, of 69 levels of 25 defects, was repeated in HSE06 in a cell about twice as large, at one k-point. In gaps over 2 eV the levels moved by 0.3% of the gap on average, the relaxation energies by 1.5% of their mean and the barriers by 5% of theirs. In narrower gaps those were 1.3%, 7% and 27%, the last mostly in a few cases. Cross-sections typically moved under twofold, but at worst by over 10⁵ (in Ge). By the later, fuller set of those repeats, about one in nine distances between the minima, and one in seven Huang–Rhys factors, moved by 10% or more. Searching 26 crossings in all coordinates changed their barriers by about 20% of their mean, and lowered 5 by over 0.1 eV. In a small cell, VASP's HSE06 repeated 172 sums of the two relaxation energies to 0.3% of their mean in the wider gaps, and to 0.5% in the narrower. In one more it ended in another electronic state, and was 55% higher. A barrier that rests on an extended curve is rough. Searching 61 defects again, with three times the random moves, found a lower state at 7 of their 183 stable charges (4%).", "definitions": "Q is the mass-weighted distance along the straight line from the higher charge's minimum (x = 0) to the lower's (x = 1). A charge's relaxation energy is its energy at the other's structure above its own minimum. Its phonon energy is from the cell's curvature along Q about that minimum, and its Huang–Rhys factor counts the phonons in its relaxation. A barrier on the curves is the least classical energy at which the two states meet, with the carrier at its band's edge. Tunnelling or a crossing off the line can make a real activation energy far lower, and a repulsive centre's field adds to it. Marcus's is (released − λ)²/4λ, for the mean relaxation energy λ, where the two are within twofold. A capture is inverted if it releases more than the final charge's relaxation energy. Light's energies are vertical ones, between the level and that band's edge. They're given where they lie in the gap and both charges keep the carrier on the defect, and don't show that it glows. A width is at half height, for a Gaussian. It takes one vibration along the line for all those in the cell, and so is narrower than they would give wherever soft and stiff ones both take part. A cross-section is for direct capture by many phonons alone, into one final structure, and is the coefficient over √(3kT/m), with the density-of-states mass. It leaves out capture through excited or hydrogen-like states, other vibrations, Auger capture and light, so a real one can be far larger. The carrier is taken to be in its band, though many oxides trap holes by themselves. A host's atom between the sites, with an empty site beside it, has sometimes just swung aside by about 1 Å, with its bonds whole. A small v is a vacancy.", "notes_with_values_in_HSE06_unless_they_name_another_method": ["Some of these results are doubtful; see the notes after them."], "band_gap_eV": {"HSE06": 5.77, "DD-r²SCAN": 6.95, "HISS": 6.62, "r²SCAN": 4.99}, "level_above_valence_band_eV": {"HSE06": 4.84, "DD-r²SCAN": 5.57, "HISS": 5.49, "r²SCAN": 4.32}, "distance_between_the_minima_u½Å": {"HSE06": 1.39, "DD-r²SCAN": 1.4, "HISS": 1.42, "r²SCAN": 1.37}, "longest_move_of_an_atom_Å": {"HSE06": 0.11, "DD-r²SCAN": 0.12, "HISS": 0.12, "r²SCAN": 0.11}, "part_of_each_relaxation_energy_from_ions_beyond_the_cell_eV": 0.21, "states": [{"charge": -2, "net_spin_μB": 1, "structure_in_HSE06": "One Mg lies on a 4-fold site of Si, with 3 N at 1.98 to 1.99 Å. A 3-fold site of N is empty, 1.48 Å from the Mg.", "relaxation_energy_eV": {"HSE06": 0.81, "DD-r²SCAN": 0.85, "HISS": 0.87, "r²SCAN": 0.78}, "phonon_energy_meV": {"HSE06": 50, "DD-r²SCAN": 52, "HISS": 52, "r²SCAN": 50}, "Huang_Rhys_factor": {"HSE06": 14.0, "DD-r²SCAN": 14.0, "HISS": 14.0, "r²SCAN": 13.0}}, {"charge": -3, "net_spin_μB": 0, "structure_in_HSE06": "One Mg lies 0.37 Å from a 4-fold site of Si, with 3 N at 2.03 to 2.04 Å and 2 Si at 2.60 Å. A 3-fold site of N is empty, 1.37 Å from the Mg.", "relaxation_energy_eV": {"HSE06": 0.8, "DD-r²SCAN": 0.85, "HISS": 0.87, "r²SCAN": 0.77}, "phonon_energy_meV": {"HSE06": 52, "DD-r²SCAN": 53, "HISS": 54, "r²SCAN": 52}, "Huang_Rhys_factor": {"HSE06": 13.0, "DD-r²SCAN": 14.0, "HISS": 14.0, "r²SCAN": 12.0}}], "electron_capture": {"reaction": "Mg_Si–v_N(-2) + e⁻ → Mg_Si–v_N(-3)", "centre": "repulsive", "energy_released_eV": {"HSE06": 0.92, "DD-r²SCAN": 1.38, "HISS": 1.13, "r²SCAN": 0.67}, "barrier_on_the_curves_eV": {"HSE06": 0.0, "DD-r²SCAN": 0.09, "HISS": 0.02, "r²SCAN": 0.0}, "Marcus's_barrier_eV": {"HSE06": 0.0, "DD-r²SCAN": 0.08, "HISS": 0.02, "r²SCAN": 0.0}, "emitted_light_eV": {"HSE06": 0.12, "DD-r²SCAN": 0.54, "HISS": 0.27}, "absorbed_light_that_frees_the_carrier_eV": {"HSE06": 1.73, "DD-r²SCAN": 2.23, "HISS": 2.0, "r²SCAN": 1.46}, "doubts_on_the_cross_section": "The coupling along the line is very weak, as it is where symmetry forbids it, so other vibrations, or a band just past the edge, may carry the capture. A point charge overstates the repulsion of so heavy or weakly screened a carrier.", "direct_multiphonon_cross_section_at_300_K_cm²": {"HSE06": 2.5e-22, "DD-r²SCAN": 5.1e-23, "HISS": 1.8e-22, "r²SCAN": 2.3e-22}, "its_range_among_the_hybrids_in_decades": 0.7, "in_HSE06": {"coupling_eV_per_u½Å": 0.0025, "coupling_taken_at": "Mg_Si–v_N(-3)", "Sommerfeld_factor_at_300_K": 1.1e-05, "coefficient_at_300_K_cm³_per_s": 3.4e-15, "cross_section_cm²": {"150 K": 7.9e-24, "450 K": 1.2e-21}, "its_activation_energy_near_300_K_eV": 0.11}}, "hole_capture": {"reaction": "Mg_Si–v_N(-3) + h⁺ → Mg_Si–v_N(-2)", "centre": "attractive", "energy_released_eV": {"HSE06": 4.84, "DD-r²SCAN": 5.57, "HISS": 5.49, "r²SCAN": 4.32}, "barrier_on_the_curves_eV": {"HSE06": "over 2.5", "DD-r²SCAN": "over 2.5", "HISS": "over 2.5", "r²SCAN": "over 2.5"}, "Marcus's_barrier_eV": {"HSE06": "over 2.5", "DD-r²SCAN": "over 2.5", "HISS": "over 2.5", "r²SCAN": "over 2.5"}, "emitted_light_eV": {"HSE06": 4.03, "DD-r²SCAN": 4.72, "HISS": 4.62, "r²SCAN": 3.53}, "its_width_at_0_K_eV": {"HSE06": 0.56, "DD-r²SCAN": 0.58, "HISS": 0.58, "r²SCAN": 0.56}, "absorbed_light_that_frees_the_carrier_eV": {"HSE06": 5.64, "DD-r²SCAN": 6.41, "HISS": 6.36}, "doubts_on_the_cross_section": "In HSE06 the capture releases over three times its relaxation energy, where one vibration gives far too little, and other routes usually take over. An attractive centre often captures much faster through its hydrogen-like states.", "direct_multiphonon_cross_section_at_300_K_cm²": {"HSE06": "under 1e-24", "DD-r²SCAN": "under 1e-24", "HISS": "under 1e-24", "r²SCAN": "under 1e-24"}, "in_HSE06": {"coupling_eV_per_u½Å": 0.021, "coupling_taken_at": "Mg_Si–v_N(-2)", "Sommerfeld_factor_at_300_K": 62.0}}, "agreement_between_methods": {"the_level_lies": {"in the gap's upper half": "HSE06, DD-r²SCAN, HISS and r²SCAN"}, "the_lower_barrier_on_the_curves_is": {"the electron's": "HSE06, DD-r²SCAN, HISS and r²SCAN"}, "the_electron's_capture_is": {"inverted": "HSE06, DD-r²SCAN and HISS", "not inverted": "r²SCAN"}, "the_hole's_capture_is": {"inverted": "HSE06, DD-r²SCAN, HISS and r²SCAN"}, "range_of_λ_among_the_hybrids_as_percent_of_its_mean": 8}, "atoms_in_HSE06": {"orbital_that_takes_the_carrier": "By Löwdin's projections at x = 0.5 and one k-point, which can make like atoms differ, it has 35% on Si1 (mostly p) and 35% on Si2 (mostly p), and 3% on the half of the atoms that is furthest from the defect.", "bonds_and_near_distances_that_change_most_Å_from_-2_to_-3": ["Si2–Mg1 2.753 → 2.601", "Si1–Mg1 2.753 → 2.601", "Si2–Si1 2.910 → 2.986", "Si1–N4 1.780 → 1.840", "Si2–N5 1.780 → 1.838", "N2–Mg1 1.985 → 2.041", "N1–Mg1 1.985 → 2.040", "Si2–N7 1.770 → 1.821", "Si1–N6 1.770 → 1.820"], "shortest_distances_between_a_vacancy's_neighbours_Å": ["Si–Mg 2.75 → 2.60 (3.05 in the perfect crystal)", "Si–Mg 2.75 → 2.60 (3.05 in the perfect crystal)", "Si–Si 2.91 → 2.99 (2.91 in the perfect crystal)"], "columns": "atom | place at x = 0, in Å from the defect's middle | move to x = 1, in Å | moments at x = 0 and 1, in μB | Bader charges likewise", "nearest_atoms": ["Mg1 | 0.58 0.45 0.00 | -0.09 -0.06 0.00 | 0.09 0.00 | 1.68 1.68", "Si1 | -1.31 -0.92 1.46 | 0.09 0.04 0.04 | 0.27 0.00 | 2.01 1.67", "Si2 | -1.31 -0.92 -1.46 | 0.09 0.05 -0.04 | 0.27 0.00 | 2.01 1.68", "N1 | 0.75 1.59 1.62 | 0.04 0.01 0.00 | 0.02 0.00 | -2.38 -2.38", "N2 | 0.75 1.59 -1.62 | 0.04 0.01 -0.01 | 0.01 0.00 | -2.38 -2.38", "N3 | 2.28 -0.59 0.00 | -0.01 0.00 0.00 | 0.00 0.00 | -2.38 -2.37", "N4 | -2.96 -0.24 1.46 | 0.00 -0.01 0.01 | 0.02 0.00 | -2.39 -2.39", "N5 | -2.96 -0.25 -1.46 | 0.00 -0.01 -0.02 | 0.02 0.00 | -2.39 -2.39", "N6 | -1.59 -2.67 1.47 | 0.01 0.01 0.04 | 0.02 0.00 | -2.39 -2.39", "N7 | -1.59 -2.67 -1.48 | 0.01 0.01 -0.03 | 0.02 0.00 | -2.39 -2.39"]}, "curves_in_HSE06": {"columns": "x | Q in u½Å | the cell's energy in eV above its own minimum, of Mg_Si–v_N(-2) | of Mg_Si–v_N(-3). Brackets mark a point that the curve leaves out, as one charge's electrons are changing their state there or before it, and a dash one that wasn't obtained.", "points": ["-2.19 | -3.05 | 2.574 | (4.838)", "-1.58 | -2.20 | 1.387 | (3.436)", "-1.02 | -1.42 | 0.593 | 2.243", "-0.49 | -0.68 | 0.137 | 1.272", "0.00 | 0.00 | 0.000 | 0.595", "0.25 | 0.35 | 0.037 | 0.339", "0.50 | 0.70 | 0.149 | 0.153", "0.75 | 1.05 | 0.337 | 0.039", "1.00 | 1.39 | 0.601 | 0.000", "1.48 | 2.06 | 1.317 | 0.145", "1.97 | 2.74 | 2.345 | 0.605", "2.46 | 3.44 | 3.680 | 1.404", "2.98 | 4.16 | 5.382 | 2.602"]}, "host_crystal": {"primitive_cell_Å": ["0.0000 0.0000 -2.9061", "3.8027 -6.5865 0.0000", "-7.6055 0.0000 0.0000"], "supercell_matrix": [[0, 2, 1], [0, 1, -1], [-4, -1, 0]], "nearest_image_Å": 13.2, "means_over_directions_in_r²SCAN": {"optical_permittivity": 4.02, "static_permittivity": 7.75, "mean_longitudinal_optical_phonon_meV": 130}, "masses_of_one_band_and_valley_in_HSE06": {"electron": {"density_of_states": 0.71, "harmonic_mean": 0.47}, "hole": {"density_of_states": 1.0, "harmonic_mean": 0.96}}}, "notes_on_the_results": {"notes_with_values_in_HSE06_unless_they_name_another_method": ["In the search for starts this pair at -3 lay above its separated parts at every Fermi level, so there it isn't bound, and would last only while they can't move."]}, "run_times": ["HSE06 relaxation and search for lower electronic states in our DFT code, 3 runs (167 atoms): 18 to 19 s each on one H200.", "HSE06 in our DFT code: both charges' relaxations, the points of both curves, and the searches for lower electronic states (167 atoms): 143 s on one H200.", "HSE06 relaxation of the perfect supercell, and band edges in the primitive cell, in our DFT code (168 atoms): 27 s on one H200.", "HSE06 electron–phonon couplings with the band edges in our DFT code (167 atoms): 89 s on one H200.", "DD-r²SCAN in our DFT code: both charges' relaxations, the points of both curves, and the searches for lower electronic states (167 atoms): 155 s on one H200.", "DD-r²SCAN relaxation of the perfect supercell, and band edges in the primitive cell, in our DFT code (168 atoms): 17 s on one H200.", "HISS in our DFT code: both charges' relaxations, the points of both curves, and the searches for lower electronic states (167 atoms): 175 s on one H200.", "HISS relaxation of the perfect supercell, and band edges in the primitive cell, in our DFT code (168 atoms): 37 s on one H200.", "r²SCAN in our DFT code: both charges' relaxations, the points of both curves, and the searches for lower electronic states (167 atoms): 272 s on 32 vCPUs (AMD EPYC).", "r²SCAN relaxation of the perfect supercell, and band edges in the primitive cell, in our DFT code (168 atoms): 12 s on 32 vCPUs (AMD EPYC)."]}